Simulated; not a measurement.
{"formula": "CrCo5Pt6", "space_group": "Immm", "property": "electric field gradients and quadrupole couplings", "method": {"name": "r²SCAN", "program": "dft", "known_error": "These runs use the DFT code's usual PAW data, as the ground state did."}, "notes": ["The gradients are for atoms at rest. Vzz is the tensor's principal value of largest size. A coupling is the size of eQVzz/h, for the isotope's tabulated quadrupole moment Q (Stone, IAEA, INDC(NDS)-0833, 2021). A site's number counts its element's sites in the structure's order.", "Spin–orbit coupling is left out, which can move the gradients at and beside Pt. In our tests it moved some heavy elements' by next to nothing, and Bi's in Bi₂Se₃ by over half.", "The gradients are those of the magnetic state, whose order, uneven filling of the orbitals or slight distortion can give a site a gradient or an asymmetry that the structure's symmetry forbids. Where it makes a site's atoms differ, the largest is given. An NQR line leaves out the hyperfine field of that order, which would split it.", "The remaining notes are on the crystal's structure and ground state.", "r²SCAN puts the magnetic metals Cr, Fe and Co too low in energy beside many of their compounds, so one that has been made can seem unstable, most of all where that element is among its competing phases.", "r²SCAN can give a metal moments that are too large, or that the real one lacks, and can choose the wrong order."], "caution": "Some of these results are doubtful; see the notes after them.", "structure": {"cell": {"a": 3.808, "b": 7.479, "c": 11.436}, "sites": [["Cr", "2a", 0, 0, 0], ["Co", "2d", 0.5, 0, 0.5], ["Co", "4i", 0, 0, 0.3339], ["Co", "4j", 0.5, 0, 0.1706], ["Pt", "4h", 0, 0.2493, 0.5], ["Pt", "8l", 0, 0.2496, 0.1672]], "relaxed_in": "r²SCAN", "starting_structure": "a calculated one from the Alexandria database"}, "values": {"sites": {"Cr": {"Vzz_1e21_V_per_m2": -1.78, "asymmetry": 0.04, "isotope": "53Cr", "quadrupole_coupling_size_MHz": 6.46, "highest_NQR_line_MHz": 3.23}, "Co1": {"Vzz_1e21_V_per_m2": -4.29, "asymmetry": 0.15, "isotope": "59Co", "quadrupole_coupling_size_MHz": 43.6, "highest_NQR_line_MHz": 9.31}, "Co2": {"Vzz_1e21_V_per_m2": -5.59, "asymmetry": 0.16, "isotope": "59Co", "quadrupole_coupling_size_MHz": 56.8, "highest_NQR_line_MHz": 12.1}, "Co3": {"Vzz_1e21_V_per_m2": -5.26, "asymmetry": 0.13, "isotope": "59Co", "quadrupole_coupling_size_MHz": 53.4, "highest_NQR_line_MHz": 11.4}, "Pt1": {"Vzz_1e21_V_per_m2": 11.4, "asymmetry": 0.38, "Vzz_axis": "along b"}, "Pt2": {"Vzz_1e21_V_per_m2": 8.92, "asymmetry": 0.2, "Vzz_axis": "at 37° to its shortest bond (to Co)"}}}, "ground_state": {"method": "r²SCAN", "program": "dft", "energy_above_hull_meV_per_atom": 19, "magnetic_order": "ferrimagnetic"}, "notes_on_the_results": {"notes": ["The gradient at Pt1 and Pt2 is what is left of large parts that cancel.", "At Cr, Co1, Co2 and Co3, a coarser mesh of k-points may change the gradient by up to a quarter, or by 0.04 × 10²¹ V/m² where it is small.", "We haven't compared a gradient at Pt1 and Pt2 with measurement, so the known error doesn't cover it."]}, "run_times": {"this_property": ["r²SCAN single point with electric field gradients (12 atoms, 1,152 k-points, spin-polarised): 6.4 min on 16 vCPUs (Intel Xeon).", "r²SCAN single point with electric field gradients on a coarser k-mesh as a check (12 atoms, 540 k-points, spin-polarised): 5.8 min on 4 vCPUs (Intel Xeon).", "Together these used 2.1 vCPU-hours."]}}